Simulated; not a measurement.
{"fragment": "Cl2", "formula": "Cl2", "face": "tetragonal MoSi₂(110)", "about": "Part of a network of reactions for the thermal atomic layer deposition of MoSi2 on itself. The slab was cut from the crystal at rev-vdW-DF2's lattice (a = 3.215, c = 7.867 Å), and is 6.8 Å thick, with its lowest 50% of atoms held and Mo and Si outermost. In rev-vdW-DF2 its surface energy is 8% above that of the lowest face that was tried, (112), at chemical potentials midway between those of the film's equilibria with its two neighbouring solids. In rev-vdW-DF2's tests of this slab with Cl, CO and an adatom, a finer k-mesh than the energies' moved an energy of adsorption by up to 0.005 eV (0.2%), a wider cell (where the site was the same) by 0.007 eV (0.3%), and more held layers by 0.04 eV (2.1%), where the percentages are of those energies' mean size. The film is taken to be this form of the crystal, though it may grow in another, or be amorphous.", "method": "Plane-wave PAW DFT. rev-vdW-DF2 made the structures and vibrations, from starts that learned potentials proposed, and r²SCAN+rVV10, optB88-vdW and RPBE are single points on those structures. optB88-vdW is close kin to rev-vdW-DF2, so their agreement shows little, and RPBE has no dispersion, so it binds large fragments too weakly. A star marks what is adsorbed. Each fragment is alone in its cell on a clean face, where a film that grows is crowded and rough. Energies are electronic, with no zero-point energy unless they say so. The slab is Mo28Si56, with its lowest 42 atoms held, in a cell of 1.25 nm² by 22.5 Å, with a dipole correction. Its k-mesh is 2×2 shifted for structures and 3×3 for energies, which are extrapolated from a Gaussian smearing of 0.2 eV. Each energy had a search for lower electronic states. rev-vdW-DF2's also tested for a magnet, and the other methods have spin only where it found one. Free molecules and solids were relaxed in rev-vdW-DF2 too, in cells and meshes of their own, and each method has one cutoff for them and the slab. Atoms count as bonded within 1.22 times the sum of their covalent radii plus 0.1 Å, and hollows of different stacking aren't told apart. Wavenumbers are with the slab held still, so by the reduced mass the stretch of a bond to one of its atoms is too low, by up to about half where that atom is much the lighter.", "search": "The learned potential PET-MAD relaxed 40 starts, which were made by docking it at random sites. Another learned potential relaxed 48 more starts. DFT relaxed 2 of the proposed structures.", "known_errors": ["Against 9 binding energies of H, O and small molecules on Ru, Rh and Ir, derived from measurements, the mean absolute error was 0.33 eV (29% of the mean size) in rev-vdW-DF2, 0.49 (43%) in r²SCAN+rVV10, 0.33 (29%) in optB88-vdW and 0.29 (25%) in RPBE. In rev-vdW-DF2, all of them were too strong. RPBE's error is mostly that of NH₃ and two alkanes, which it binds too weakly or not at all. In rev-vdW-DF2, 7 differences between them of over 0.2 eV (0.61 on average) were 25% off, and 100% had the right sign. So rev-vdW-DF2 missed our pass mark (0.2 eV and 25%, with differences under 50% off and 85% right in sign). Trends between faces are barely tested. No measured case had a halogen, a precursor or a large ligand, or was on Mo or a compound.", "A random 75 early fragments were searched again, about three times as hard and from another seed. In rev-vdW-DF2 that found a state over 0.1 eV lower (3% of a mean formation energy) in 6 of them, by at most 0.8 eV. The larger ones among them had had about 50 to 65 starts on PET-MAD, where later ones have 112."], "first_starts_that_became_something_else_on_PET-MAD": {"2 Cl*": 40}, "outcome": "No minimum was found in which it stays whole. In rev-vdW-DF2 the lowest of its starts relaxed to 2 Cl*.", "run_times": ["a search for a fragment's poses with the learned potential PET-MAD (86 atoms): 97 s on 16 vCPUs (AMD EPYC).", "relaxations with a learned potential, and not DFT (86 atoms): 8 s on one shared H100.", "rev-vdW-DF2 relaxation of a slab, 3 runs (84 to 86 atoms): 23 to 89 s each on 16 vCPUs (AMD EPYC).", "rev-vdW-DF2 single point on a slab, with a search for lower electronic states, 2 runs (84 atoms): 35 to 324 s each on 16 vCPUs (AMD EPYC, Intel Xeon).", "r²SCAN+rVV10 single point on a slab, with a search for lower electronic states (84 atoms): 251 s on 16 vCPUs (Intel Xeon).", "optB88-vdW single point on a slab, with a search for lower electronic states (84 atoms): 63 s on 16 vCPUs (Intel Xeon).", "RPBE single point on a slab, with a search for lower electronic states (84 atoms): 101 s on 16 vCPUs (Intel Xeon)."]}